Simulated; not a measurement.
{"formula": "FeGa2Se4", "space_group": "P-42m", "property": "surface energy and band edges", "of": {"face": "(0 0 1)", "termination": "half a plane of Fe, with 2 Se at 1.39 Å beneath it as cut"}, "method": {"name": "r²SCAN on a slab, with HSE06 for the band edges that are marked so", "program": "dft", "known_error": "Magnets with a gap are untested, and on ten faces of other crystals ionisation energies were on average 0.8 eV too low in r²SCAN and 0.4 eV off in HSE06, and up to 1.7 and 1.1 too low."}, "notes": ["The slab was started in the crystal's magnetic order, and no other was tried at the face.", "The band edges are the crystal's own, and leave out the face's states in the gap.", "The moments are sizes, for each element's outermost atoms, however deep those lie. Each is within a sphere whose radius is about 0.4 of its atom's shortest bond, so a change in that bond at the face changes the value by that alone.", "The cut leaves half of one plane on each side, and a face that ends in a whole plane can have very different values.", "The cut breaks 6.8 Fe–Se (2.45 Å) bonds per nm², for the two new faces together.", "The slab's atoms weren't shaken in DFT, so any distortion that orders the orbitals at the face may have been missed. In our tests with a U on six faces whose ions have a choice of orbitals, shaking lowered two surface energies, by 12 and 23%.", "The slab is bare and stoichiometric. A learned potential (PET-OMat) chose its cut and starting positions, from which r²SCAN relaxed it, with its middle held. A reconstruction may have been missed.", "The remaining notes are on the crystal's structure and ground state.", "r²SCAN can choose the wrong magnetic order, or give one to a crystal that really has none."], "caution": "Some of these results are doubtful; see the notes after them.", "values": {"surface_energy_J_per_m2": 0.38, "ionisation_energy_eV": 5.7, "electron_affinity_eV": 5.1, "ionisation_energy_hse06_eV": 6.86, "electron_affinity_hse06_eV": 4.77, "gap_at_face_eV": 0.41, "filled_surface_states_above_valence_top_eV": 0.2, "tensile_surface_stress_averaged_over_directions_N_per_m": -0.3, "outer_atoms_move_out_from_slab_middle_A": {"Fe": -2.73}, "moment_within_spheres_of_topmost_atoms_μB": {"Fe": 3.15}, "their_moment_within_spheres_in_the_crystal_μB": {"Fe": 3.31}}, "structure": {"cell": {"a": 5.442, "c": 5.73}, "sites": [["Fe", "1a", 0, 0, 0], ["Ga", "2f", 0.5, 0, 0.5], ["Se", "4n", 0.2619, 0.2619, 0.2418]], "relaxed_in": "r²SCAN", "starting_structure": "a calculated one from the Materials Project", "slab": {"atoms": 84, "thickness_A": 17.2, "surface_cell": {"a": 10.88, "b": 10.88, "gamma": 90.0}}}, "ground_state": {"method": "r²SCAN", "program": "dft", "energy_above_hull_meV_per_atom": 3, "magnetic_order": "antiferromagnetic"}, "notes_on_the_results": {"notes": ["Relaxing forms new Fe–Se bonds of 2.49 Å in place of severed ones.", "It moves Fe atoms by up to 2.7 Å, so the values are of a face that has rearranged, and may no longer end as it was cut.", "The remaining notes are on the crystal's structure and ground state.", "Without a U, the gap in r²SCAN of a compound with moments on an open d shell can be several times too narrow."]}, "run_times": {"this_property": ["The learned potential PET-OMat, first guess at the structure, which DFT may not use (14 atoms): 8 s on 4 vCPUs (AMD EPYC).", "The learned potential PET-OMat, screening and relaxations of candidate slabs, 3 runs: from 1.9 min (at most 96 atoms, 1 face) to 4.5 min (at most 96 atoms, 12 faces) on 16 vCPUs (AMD EPYC), summing to 8.9 min.", "r²SCAN relaxation in a fixed cell, 2 runs (9 k-points, spin-polarised, cell with vacuum): 2.5 min (56 atoms, 6 steps) and 3.1 min (84 atoms, 3 steps) on 16 vCPUs (AMD EPYC).", "r²SCAN single point, 6 runs (spin-polarised): from 29 s (28 atoms, 54 k-points) to 7.9 min (112 atoms, 6 k-points, cell with vacuum) on 16 vCPUs (AMD EPYC), summing to 18 min.", "r²SCAN single point (14 atoms, 90 k-points, spin-polarised): 64 s on 4 vCPUs (AMD EPYC).", "r²SCAN single point (112 atoms, 24 k-points, spin-polarised, cell with vacuum): 14 min on 32 vCPUs (AMD EPYC).", "r²SCAN single point with band energies (84 atoms, 9 k-points, bands at 12 k-points, spin-polarised, cell with vacuum): 6.5 min on 16 vCPUs (AMD EPYC).", "r²SCAN single point with band energies, 2 runs (14 atoms, bands at 1 k-point, spin-polarised): 21 s (36 k-points) and 32 s (54 k-points) on 4 vCPUs (AMD EPYC).", "HSE06 single point with band energies (14 atoms, 36 k-points, bands at 3 k-points, spin-polarised): 2.1 min on 16 vCPUs (AMD EPYC).", "HSE06 single point (56 atoms, 4 k-points, spin-polarised, cell with vacuum): 2.6 h on 32 vCPUs (AMD EPYC).", "Together these used 101 vCPU-hours.", "These runs were for 2 cuts of its faces together."]}}